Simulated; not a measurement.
{"formula": "Ba3Sc2S6", "space_group": "I4/mmm", "property": "Seebeck coefficient against doping and temperature", "of": {"carriers": "holes"}, "method": {"name": "Boltzmann equation at a constant relaxation time, on HSE06's bands with spin–orbit coupling, as our own script fitted them to its levels and r²SCAN's", "program": "The DFT code and BoltzTraP2 26.3.1", "known_error": "In our only tests with gaps over 1 eV in r²SCAN, on three oxides and TiCoSb, whose gaps reach 2.2 eV, it fell short of all 14 measured coefficients, typically by a third. Our checks add no k-points between the lines that a note describes, so a value can occasionally be off by several times what they show, above all where many bands cross near an edge, as in a supercell."}, "notes": ["Each mass is that of one parabolic band with as many holes and the same conductivity or Seebeck coefficient.", "While one sign of carrier conducts, the coefficient depends on how the relaxation time changes with energy, and not on its length. The second set of values has scattering in proportion to the density of states, which in doped crystals missed measurements by more, nearly always falling short, and sometimes had the wrong sign.", "Doping only moves the Fermi level in the static crystal's bands, which is crude at 10²¹ per cm³. Phonon drag and polarons are left out, and whether the crystal can be so doped or so heated isn't calculated.", "The remaining notes are on the crystal's structure and ground state.", "The gap in r²SCAN+rVV10 is typically 20 to 30% too narrow, by our tests."], "caution": "Some of these results are doubtful; see the notes after them.", "values": {"net_doping_per_cm3": [1e+18, 1e+19, 1e+20, 1e+21], "seebeck_coefficient_microvolt_per_K": {"300 K": [479, 281, 91, 24], "600 K": [548, 350, 160, 55], "900 K": [601, 404, 214, 87]}, "seebeck_coefficient_with_scattering_by_density_of_states_microvolt_per_K": {"300 K": [475, 276, 81, 13], "600 K": [522, 323, 121, 17], "900 K": [553, 354, 156, 23]}, "seebeck_coefficient_by_axis_microvolt_per_K": {"a": {"300 K": [479, 281, 91, 24], "600 K": [548, 350, 160, 55], "900 K": [601, 404, 214, 86]}, "c": {"300 K": [null, null, null, null], "600 K": [null, null, null, null], "900 K": [null, null, null, null]}}, "conductivity_over_relaxation_time_1e18_per_ohm_m_s": {"300 K": [0.045, 0.45, 4.4, 29], "600 K": [0.043, 0.43, 4.1, 28], "900 K": [0.039, 0.39, 3.8, 28]}, "conductivity_over_relaxation_time_by_axis_1e18_per_ohm_m_s": {"a": {"300 K": [0.068, 0.68, 6.6, 43], "600 K": [0.064, 0.64, 6.2, 42], "900 K": [0.059, 0.59, 5.6, 41]}, "c": {"300 K": [null, null, null, null], "600 K": [null, null, null, null], "900 K": [null, null, null, null]}}, "undoped_seebeck_coefficient_microvolt_per_K": {"900 K": 193}, "undoped_seebeck_coefficient_with_scattering_by_density_of_states_microvolt_per_K": {"900 K": 287}, "undoped_seebeck_coefficient_by_axis_microvolt_per_K": {"a": {"900 K": 195}, "c": {"900 K": null}}, "undoped_conductivity_over_relaxation_time_1e18_per_ohm_m_s": {"900 K": 3.7e-05}, "undoped_conductivity_over_relaxation_time_by_axis_1e18_per_ohm_m_s": {"a": {"900 K": 5.5e-05}, "c": {"900 K": null}}, "undoped_carriers_of_each_sign_per_cm3": {"900 K": 540000000000000.0}, "fermi_level_below_the_valence_band_top_eV": {"300 K": [-0.09, -0.03, 0.07, 0.36], "600 K": [-0.22, -0.1, 0.05, 0.35], "900 K": [-0.38, -0.19, 0.01, 0.34]}, "conductivity_mass_in_electron_masses": {"300 K": [0.62, 0.62, 0.64, 0.99], "600 K": [0.66, 0.66, 0.68, 1.0], "900 K": [0.72, 0.72, 0.75, 1.0]}, "seebeck_mass_in_electron_masses": {"300 K": [0.9, 0.87, 0.7, 0.81], "600 K": [0.76, 0.76, 0.72, 0.93], "900 K": [0.77, 0.77, 0.78, 1.0]}, "highest_power_factor_over_relaxation_time_1e10_W_per_m_K2_s": {"300 K": 4.8, "600 K": 11, "900 K": 21}, "doping_at_that_power_factor_per_cm3": {"300 K": 4e+19, "600 K": 1e+20, "900 K": 1e+21}, "seebeck_coefficient_at_that_power_factor_microvolt_per_K": {"300 K": 170, "600 K": 149, "900 K": 87}, "with_a_coefficient_of_at_least_100_microvolt_per_K": {"highest_power_factor_over_relaxation_time_1e10_W_per_m_K2_s": {"900 K": 20}, "doping_at_that_power_factor_per_cm3": {"900 K": 5e+20}, "seebeck_coefficient_at_that_power_factor_microvolt_per_K": {"900 K": 110}}, "gap_of_these_bands_eV": 1.94}, "structure": {"cell": {"a": 4.927, "c": 24.814}, "sites": [["Ba", "2a", 0, 0, 0], ["Ba", "4e", 0, 0, 0.1758], ["Sc", "4e", 0, 0, 0.3971], ["S", "4e", 0, 0, 0.301], ["S", "8g", 0, 0.5, 0.0826]], "relaxed_in": "r²SCAN+rVV10", "starting_structure": "a calculated one from the Alexandria database"}, "ground_state": {"method": "r²SCAN+rVV10", "program": "dft", "energy_above_hull_meV_per_atom": 55, "magnetic_order": "none"}, "notes_on_the_results": {"notes": ["The bands are r²SCAN's, corrected by a fit to HSE06's own levels at 36 k-points. Near the edges the fit misses a point that is left out of it by about 2 meV, on average.", "The bands have a gap of 1.94 eV, against a gap of 1.37 eV in r²SCAN with spin–orbit coupling.", "The sums count the calculated bands' states within 1.2 eV of the band edges, with BoltzTraP2's limit on the Fermi function's argument (fd._FD_XMAX) set to 60. For the second set, our script finds the mean squared velocity at each energy in bins of 0.005 meV, on up to eight randomly shifted k-meshes.", "BoltzTraP2 interpolated the bands from 241 k-points that symmetry leaves distinct, and misses further points near the edges by about 1 meV. The crystal's lattice planes lie up to 12.4 Å apart, so each k-point near a band edge was put on a line of 16 across the zone, at right angles to those planes. As a check, the sums were repeated with lines of half as many, and with a Fourier series that is smoother from one line to the next, each time with other random shifts. That changes the given tables of Seebeck coefficients and conductivities by 5% or less, with a coefficient's size taken as at least 86 μV/K and at most 500. Any that it changes by over 5%, or doesn't give, is null, as is an axis's coefficient wherever its conductivity is. So is any mass or power factor that rests on one, or itself changes by over 10%, or whose best doping isn't settled. The values along an axis are null wherever it conducts under 2% as well as the best, since the fit's errors of a few meV can exceed the bands' own dispersion along it.", "The undoped values hang on the gap, and the coefficient above all on the assumption that electrons and holes have the same relaxation time. At 900 K they hold only for a perfect crystal, since a real one's defects can outnumber so few carriers. At 300 and 600 K so few carriers cross the gap that they aren't given.", "The values without an axis are for grains of all orientations side by side. It can conduct under 5% as well along c as it does at best, so the coefficient there is of little use.", "The highest power factor is sought among the dopings of 10¹⁷ to 10²¹ per cm³ that give the coefficient the carriers' own sign, and leave the Fermi level within 0.5 eV of the gap. At 900 K it is still rising at one of those limits. At 900 K its coefficient is under 100 μV/K in size, so the carriers' own conduction of heat would leave a poor thermoelectric.", "The remaining notes are on the crystal's structure and ground state.", "The crystal lies 55 meV per atom above another structure of this formula, one from our own calculations in space group R-3c."]}, "run_times": {"this_property": ["r²SCAN single point, 2 runs (11 atoms): 6 s (49 k-points) and 10 s (128 k-points) on 4 vCPUs.", "r²SCAN single point with band energies, 3 runs (11 atoms, 49 k-points): from 8 s (bands at 10 k-points) to 13 s (bands at 49 k-points) on 4 vCPUs, summing to 30 s.", "r²SCAN+SOC single point with band energies, 4 runs (11 atoms, 49 k-points): from 7 s (bands at 6 k-points) to 18 s (bands at 51 k-points) on 16 vCPUs (AMD EPYC), summing to 49 s.", "Gaussian-process model of a hybrid's correction to the bands, 3 runs: 1 to 2 s each on 4 vCPUs (AMD EPYC), summing to 4 s.", "HSE06+SOC single point with band energies, 2 runs (11 atoms, 25 k-points, light settings): 62 s (bands at 12 k-points) and 2.0 min (bands at 18 k-points) on 16 vCPUs (AMD EPYC).", "r²SCAN+SOC single point with band energies, 2 runs (11 atoms, 49 k-points): 30 s (bands at 85 k-points) and 35 s (bands at 84 k-points) on 16 vCPUs (Intel Xeon).", "BoltzTraP2, band interpolation and Boltzmann transport, 3 runs (11 atoms, 6 bands): from 15 s (135 irreducible k-points) to 22 s (241 irreducible k-points) on 4 vCPUs (AMD EPYC), summing to 59 s.", "Together these used 87 vCPU-minutes."]}}